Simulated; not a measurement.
{"formula": "KNaAmTaO5", "space_group": "P4/nmm", "property": "effective masses", "method": {"name": "r²SCAN without spin–orbit coupling or phonons, as the bare bands' conductivity masses, averaged over each edge's carriers at 300 K", "program": "The DFT code and BoltzTraP2 26.3.1"}, "notes": ["A carrier's mass is the harmonic mean over directions.", "The distance to the next band is the least at one k-point, among the states within 0.1 eV of the edge.", "The moments are held in their order, which a real crystal may have lost at 300 K. Another order, even of nearly the same energy, can halve or double a heavy mass.", "Values are capped at 50 mₑ. A heavier mass is only rough, and the interpolation's noise can make it far too light.", "In reality an actinide's 5f bands are much changed by spin–orbit coupling and by correlation, which are left out, so the figures for any edge that is made of them are only a rough guide.", "The remaining notes are on the crystal's structure and ground state.", "Nearly all the compounds of Am from which the hull is built are copies of like elements' compounds, so a missing competing phase is likelier than usual.", "A partly filled 5f shell has several states in r²SCAN, and a calculation can end in one that is up to 0.1 eV per atom above the lowest, with another gap and another ranking of the magnetic orders. In our tests against measurement, r²SCAN bound trivalent americium too weakly, by about 0.8 eV for each Am atom, and tetravalent by 0.4. So it can make americium divalent where it really isn't.", "The ground state's moments on americium are the spins alone, without the orbital moments that spin–orbit coupling brings. In trivalent americium, the usual kind, the orbital moment cancels the spin, so americium may really have no moment.", "r²SCAN puts the filled 5f levels of americium too high and the empty ones too low, so the real gap may be much wider than r²SCAN's, as it was by 1.5 to 2 eV in our tests of three dioxides.", "With spin–orbit coupling a gap in r²SCAN is usually too narrow, so it needn't be nearer the real one than the gap without.", "r²SCAN can choose the wrong magnetic order, or give one to a crystal that really has none."], "caution": "Some of these results are doubtful; see the notes after them.", "structure": {"origin_choice": 2, "cell": {"a": 5.716, "c": 8.224}, "sites": [["K", "2a", 0.75, 0.25, 0], ["Na", "2c", 0.25, 0.25, 0.242], ["Am", "2b", 0.75, 0.25, 0.5], ["Ta", "2c", 0.25, 0.25, 0.742], ["O", "2c", 0.25, 0.25, 0.9659], ["O", "8j", 0.0192, 0.0192, 0.6714]], "relaxed_in": "r²SCAN", "starting_structure": "a guess, made by putting other elements into another crystal's structure, with its cell estimated from like compounds, by learned potentials and a fit to DFT's volumes"}, "values": {"electron_mass_mₑ": 11, "electron_masses_by_direction_mₑ": {"in the ab plane": 7.5, "along c": "over 50"}, "electron_density_of_states_mass_mₑ": 8.3, "effective_density_of_conduction_states_at_300_K_per_cm3": 6e+20, "conduction_bottom_at": "A", "distance_to_the_next_conduction_band_of_its_spin_eV": 1.73, "hole_mass_mₑ": 18, "hole_masses_by_direction_mₑ": {"in the ab plane": 12, "along c": "over 50"}, "hole_density_of_states_mass_mₑ": 19, "effective_density_of_valence_states_at_300_K_per_cm3": 2.1e+21, "valence_top_at": "R", "distance_to_the_next_valence_band_of_its_spin_eV": 0.0}, "ground_state": {"method": "r²SCAN", "program": "dft", "energy_above_hull_meV_per_atom": 0, "magnetic_order": "antiferromagnetic"}, "notes_on_the_results": {"notes": ["Electrons, whose edge lies at A: 7.45 mₑ in the ab plane and 170 along c, with a harmonic mean of 10.9. Their density-of-states mass, with all bands and valleys, is 8.31 mₑ. At the edge's own wavevector, the next band of its spin lies 2.23 eV higher. Among the states within 0.1 eV of the edge, that vertical distance falls to about 1.73 eV.", "Holes, whose edge lies at R: 12.3 mₑ in the ab plane and 9800 along c, with a harmonic mean of 18.4. Their density-of-states mass, with all bands and valleys, is 19.1 mₑ. At the edge's own wavevector, the next band of its spin lies 0.11 eV lower. Among the states within 0.1 eV of the edge, that vertical distance falls to zero.", "The gap of these bands, 1.03 eV, is well under HSE06's, 3.65, so their edges may be other states than the real ones, or have other shapes."], "on_the_method": {"known_error": "We have no test on magnets or on bands as narrow as its electrons' and holes', whose masses depend strongly on the functional, and whose real carriers often hop as small polarons."}}, "run_times": {"this_property": ["r²SCAN single point with band energies, 4 runs (18 atoms, 150 k-points, spin-polarised): from 48 s (bands at 30 k-points) to 3.4 min (bands at 320 k-points) on 16 vCPUs (Intel Xeon), summing to 8.8 min.", "BoltzTraP2, band interpolation and Boltzmann transport (18 atoms, 8 bands, 112 irreducible k-points): 4 s on 4 vCPUs (Intel Xeon).", "Together these used 2.4 vCPU-hours."]}}